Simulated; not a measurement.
{"formula": "PbSO3", "space_group": "P2_1/m", "property": "Seebeck coefficient against doping and temperature", "of": {"carriers": "holes"}, "method": {"name": "Boltzmann equation at a constant relaxation time, on HSE06's bands with spin–orbit coupling, as our own script fitted them to its levels and r²SCAN's", "program": "The DFT code and BoltzTraP2 26.3.1", "known_error": "In our only tests with gaps over 1 eV in r²SCAN, on three oxides and TiCoSb, whose gaps reach 2.2 eV, it fell short of all 14 measured coefficients, typically by a third."}, "notes": ["BoltzTraP2 interpolated the bands from 256 k-points that symmetry leaves distinct, and misses further points near the edges by about 1 meV.", "Each mass is that of one parabolic band with as many holes and the same conductivity or Seebeck coefficient.", "The values without an axis are for grains of all orientations side by side. In so low a symmetry the axes are the conductivity's principal ones, which are found anew at each doping and temperature.", "While one sign of carrier conducts, the coefficient depends on how the relaxation time changes with energy, and not on its length. The second set of values has scattering in proportion to the density of states, which in doped crystals missed measurements by more, nearly always falling short, and sometimes had the wrong sign.", "The highest power factor is sought among the dopings of 10¹⁷ to 10²¹ per cm³ that give the coefficient the carriers' own sign, and leave the Fermi level within 0.5 eV of the gap.", "Doping only moves the Fermi level in the static crystal's bands, which is crude at 10²¹ per cm³. Phonon drag and polarons are left out, and whether the crystal can be so doped or so heated isn't calculated.", "The remaining notes are on the crystal's structure and ground state.", "The gap in r²SCAN is typically 20 to 30% too narrow, by our tests.", "With spin–orbit coupling a gap in r²SCAN is usually too narrow, so it needn't be nearer the real one than the gap without."], "structure": {"cell": {"a": 4.514, "b": 5.345, "c": 6.351, "beta": 105.86}, "sites": [["Pb", "2e", 0.1439, 0.25, 0.2777], ["S", "2e", 0.412, 0.25, 0.8262], ["O", "2e", 0.7625, 0.25, 0.8665], ["O", "4f", 0.301, 0.0243, 0.6743]], "relaxed_in": "r²SCAN", "starting_structure": "a measured one from the Crystallography Open Database"}, "values": {"net_doping_per_cm3": [1e+18, 1e+19, 1e+20, 1e+21], "seebeck_coefficient_microvolt_per_K": {"300 K": [586, 388, 197, 54], "600 K": [668, 470, 274, 100], "900 K": [716, 518, 321, 137]}, "seebeck_coefficient_with_scattering_by_density_of_states_microvolt_per_K": {"300 K": [547, 350, 166, 37], "600 K": [631, 433, 238, 70], "900 K": [674, 476, 280, 97]}, "seebeck_coefficient_by_axis_microvolt_per_K": {"best conducting": {"300 K": [586, 389, 197, 54], "600 K": [668, 470, 274, 101], "900 K": [717, 519, 322, 139]}, "second": {"300 K": [584, 386, 195, 54], "600 K": [667, 469, 273, 100], "900 K": [714, 516, 319, 135]}, "third": {"300 K": [590, 392, 200, 55], "600 K": [669, 471, 275, 98], "900 K": [714, 515, 318, 131]}}, "conductivity_over_relaxation_time_1e18_per_ohm_m_s": {"300 K": [0.018, 0.18, 1.8, 19], "600 K": [0.018, 0.18, 1.8, 19], "900 K": [0.018, 0.18, 1.8, 18]}, "conductivity_over_relaxation_time_by_axis_1e18_per_ohm_m_s": {"best conducting": {"300 K": [0.032, 0.32, 3.2, 34], "600 K": [0.033, 0.33, 3.3, 34], "900 K": [0.033, 0.33, 3.3, 33]}, "second": {"300 K": [0.015, 0.15, 1.5, 15], "600 K": [0.015, 0.15, 1.5, 15], "900 K": [0.015, 0.15, 1.5, 15]}, "third": {"300 K": [0.0066, 0.066, 0.68, 7.4], "600 K": [0.007, 0.071, 0.71, 7.3], "900 K": [0.0071, 0.071, 0.71, 7.0]}}, "fermi_level_below_the_valence_band_top_eV": {"300 K": [-0.11, -0.05, 0.02, 0.19], "600 K": [-0.27, -0.15, -0.03, 0.18], "900 K": [-0.46, -0.28, -0.09, 0.16]}, "conductivity_mass_in_electron_masses": {"300 K": [1.6, 1.6, 1.6, 1.5], "600 K": [1.5, 1.5, 1.5, 1.5], "900 K": [1.5, 1.5, 1.5, 1.5]}, "seebeck_mass_in_electron_masses": {"300 K": [2.0, 2.0, 2.0, 1.8], "600 K": [1.9, 1.9, 1.9, 1.8], "900 K": [1.9, 1.9, 1.9, 1.8]}, "highest_power_factor_over_relaxation_time_1e10_W_per_m_K2_s": {"300 K": 7.6, "600 K": 20, "900 K": 34}, "doping_at_that_power_factor_per_cm3": {"300 K": 2e+20, "600 K": 5e+20, "900 K": 9e+20}, "seebeck_coefficient_at_that_power_factor_microvolt_per_K": {"300 K": 136, "600 K": 141, "900 K": 145}, "gap_of_these_bands_eV": 3.89}, "ground_state": {"method": "r²SCAN", "program": "dft", "energy_above_hull_meV_per_atom": 100, "magnetic_order": "none"}, "notes_on_the_results": {"notes": ["The bands are r²SCAN's, corrected by a fit to HSE06's own levels at 60 k-points. Near the edges the fit misses a point that is left out of it by about 1 meV, on average.", "The bands have a gap of 3.89 eV, against a gap of 3.16 eV in r²SCAN with spin–orbit coupling.", "Within 0.3 eV of their top, the valence bands have maxima at the zone-boundary point k = (0.5, 0, 0) (one valley). Here k is in the reciprocal axes of the conventional cell. Valleys with a barrier of under 15 meV between them count as one."]}, "run_times": {"this_property": ["r²SCAN+SOC single point with band energies, 5 runs (10 atoms, 60 k-points): from 3 s (bands at 5 k-points) to 9 s (bands at 101 k-points) on 16 vCPUs (AMD EPYC), summing to 29 s.", "Gaussian-process model of a hybrid's correction to the bands, 3 runs: 1 to 2 s each on 4 vCPUs (AMD EPYC), summing to 4 s.", "HSE06+SOC single point with band energies, 2 runs (10 atoms, 30 k-points, light settings): 30 s (bands at 20 k-points) and 40 s (bands at 28 k-points) on 16 vCPUs (AMD EPYC).", "BoltzTraP2, band interpolation and Boltzmann transport (10 atoms, 4 bands, 256 irreducible k-points): 5 s on 4 vCPUs (AMD EPYC).", "BoltzTraP2, band interpolation and search for valleys (10 atoms, 4 bands, 256 irreducible k-points): 3 s on 4 vCPUs (AMD EPYC).", "Together these used 27 vCPU-minutes."]}}